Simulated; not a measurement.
{"formula": "Nb6IrGa", "space_group": "Pm-3", "property": "plasma frequency and Fermi velocity", "method": {"name": "r²SCAN", "program": "The DFT code and BoltzTraP2 26.3.1", "known_error": "In our tests on 28 metals, its plasma frequencies missed the measured ones by 13% in the median and were mostly too high, most of all in the magnets Fe and FeSn, at 1.7 and 2.6 times the measured."}, "notes": ["BoltzTraP2 interpolated the bands from 589 irreducible k-points. The sums over the Fermi surface are at 300 K, without spin–orbit coupling. The plasma frequency is Drude's, unscreened. All electrons are taken to have one mean free path λ, which isn't calculated. Correlations that make electrons heavier are left out."], "structure": {"cell": {"a": 5.152}, "sites": [["Nb", "6f", 0.2455, 0, 0.5], ["Ir", "1a", 0, 0, 0], ["Ga", "1b", 0.5, 0.5, 0.5]], "relaxed_in": "r²SCAN", "starting_structure": "a calculated one, made by putting other elements into a structure from the Materials Project or the Crystallography Open Database and relaxing it with the learned potential PET-OMat"}, "values": {"plasma_frequency_eV": 3.44, "rms_fermi_velocity_1e5_m_per_s": 3.08, "resistivity_times_mean_free_path_1e-16_ohm_m2": 14.0}, "ground_state": {"method": "r²SCAN", "program": "dft", "energy_above_hull_meV_per_atom": 6, "magnetic_order": "none"}, "notes_on_the_results": {"notes": ["On their own k-mesh, these sums have 0.82 states per eV and atom at the Fermi level."]}, "run_times": {"this_property": ["r²SCAN single point with band energies, 2 runs (8 atoms, 432 k-points): 12 s (bands at 45 k-points) and 12 s (bands at 90 k-points) on 4 vCPUs (AMD EPYC).", "r²SCAN single point with band energies, 5 runs (8 atoms, 432 k-points): from 8 s (bands at 320 k-points) to 17 s (bands at 589 k-points) on 16 vCPUs (AMD EPYC), summing to 60 s.", "BoltzTraP2, band interpolation and Boltzmann transport, 4 runs (8 atoms, 6 bands): from 3 s (45 irreducible k-points) to 5 s (589 irreducible k-points) on 4 vCPUs (AMD EPYC), summing to 15 s.", "Together these used 19 vCPU-minutes."]}}